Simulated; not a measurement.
{"material": "amorphous La₀.₉Ti₀.₁O₀.₉₄N₀.₄ on 4H-SiC", "family": "amorphous insulators on GaN and silicon carbide", "design": {"channel": "4H-SiC", "host": "La", "guest": "Ti", "share": 0.1, "nitrogen": 0.3}, "what": "band alignment of amorphous La₀.₉Ti₀.₁O₀.₉₄N₀.₄ on 4H-SiC(0001)", "method": "The line-up is the mean of 10 stacks in r²SCAN, and the insulator's edges are the median of 6 vibrating cells in dielectric-dependent PBE0. All were quenched with the learned potential PET-MAD. The channel's edges are HSE06's, with spin–orbit coupling. The code is our DFT code, but for the channel's lattice and spin–orbit shift and the permittivity, which are VASP's. The interfaces are abrupt, with no interlayer. A stack has a gap if r²SCAN gives it over 0.3 eV at its one k-point. The others are averaged in, and the barriers are unsound if they are the majority. The optical permittivity is from r²SCAN in VASP.", "check_against_measurements": {"summary": "Barriers for holes were compared with 18 photoemission values from three groups, mostly of simple oxides on GaN. A change of insulator within one group's values was 0.63 eV off, against 1.03 eV for predicting no change, but among the metal oxides alone it was hardly better than predicting no change. Barriers for electrons failed the same check (1.6 eV off, no better than no change), and oxynitrides, the interface's own dipole and the other properties are unchecked.", "properties": {"barrier for holes": {"bar": "missed, with an error in a change of 0.63 eV, where 0.5 was allowed and predicting no change gives 1.03", "least_change_taken_as_resolved": "0.65 eV"}}, "failed": {"barrier for electrons": "an error in a change of 1.63 eV, against a bar of 0.50 and 1.60 for predicting no change"}}, "known_limit": "Against 12 measured cases on GaN and SiC, ten of this method's conduction edges were within about 0.8 eV, as often high as low. MgO's was about 3 eV too low, and that of an oxide of Al and Ti 1.5 eV too high. So a change in the barrier for electrons between insulators was no better than predicting none.", "caveats": ["By our own rule, a cell is partly crystallised if its cations' strongest Bragg peak is over half a perfect crystal's. Glassy ones have 0.15 to 0.4 of it, and some lie between.", "The hybrid's gaps of these glasses can miss those of real films by about 2 eV either way. Silica's is 9.9 eV against a measured 8.9 (Afanas'ev and Stesmans, 2000), and MgO's barriers on GaN are 2.3 eV for holes and 0.1 for electrons, against a measured 1.2 and 2.8 (Supardan and colleagues, 2019)."], "percent_of_stacks_with_a_gap": 90.0, "channel_gap_ev": 3.137, "values": {"electron_barrier_ev": -0.209, "hole_barrier_ev": 0.268, "insulator_gap_ev": 3.196, "density_g_cm3": 5.75, "optical_permittivity": 4.949}, "standard_errors_of_sampling": {"electron_barrier_ev": 0.158, "hole_barrier_ev": 0.14, "insulator_gap_ev": 0.13, "density_g_cm3": 0.034, "optical_permittivity": 0.054}, "partly_crystallised_but_counted_with_the_rest": {"stacks": "2 of 10", "cells_of_the_glass": "0 of 6"}, "definitions": "The barrier for holes is the channel's valence edge less the insulator's, and that for electrons is the insulator's conduction edge less the channel's. By our own rule, the glass's valence edge passes over one filled level for every 20 anions, which in oxides usually puts it 0.2 to 0.7 eV under the highest, and with nitrogen can put it further. Its conduction edge passes over up to as many empty levels that are spread over fewer than ten atoms.", "run_times": ["r²SCAN and HSE06 on the channel's crystal in our DFT code (8 atoms): 8 s on 16 vCPUs (Intel Xeon).", "melt, quench and vibrations of the glass with PET-MAD, 6 runs (94 atoms): 1,612 to 3,004 s each on 4 vCPUs (AMD EPYC).", "r²SCAN relaxation of the glass in our DFT code, 6 runs (94 atoms): 431 to 1,083 s each on 16 vCPUs (Intel Xeon).", "levels of the glass in our DFT code, once with HSE06 and twice with dielectric-dependent PBE0, 6 runs (94 atoms): 451 to 724 s each on 16 vCPUs (Intel Xeon).", "melt and quench of the insulator on the channel with PET-MAD, 10 runs (270 atoms): 1,192 to 2,024 s each on 16 vCPUs (AMD EPYC).", "r²SCAN relaxation of the stack in our DFT code, 10 runs (366 atoms): 416 to 1,172 s each on 16 vCPUs (Intel Xeon)."]}